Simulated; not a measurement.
{"series": "Knocking atoms off a rearranged form of bare monoclinic ZrO₂(001), along the normal", "what_changes": "the kicked atoms", "about": "These values are gathered from the members' own records, and the series may have further members that aren't given here. A pair of members is compared in the methods that have both. The methods disagree on it if two put it in opposite orders, each by more than any stated margin, and it's otherwise too close to tell if one is within that margin. Signs are counted likewise. A percentage is null where the mean size is within the margin. Agreement between methods doesn't show that they're right.", "quantities": [{"quantity": "the least kick that takes it off, in eV", "methods_and_checks": ["Molecular dynamics in r²SCAN in VASP, on few k-points, with each threshold found to within 3%. Where surfaces are compared, each has one site, chosen for its few bonds to the host, and beside a foreign atom if any is. It needn't be the easiest site. A group's atoms all get the same velocity, and the threshold for a recoil of just one of them could be quite different. A sample was searched again in other functionals. Three thresholds in r²SCAN were checked against electron-beam damage. A threshold's largest part is the energy to free an atom, which was checked by 24 elements' cohesive energies, without zero-point or spin–orbit terms. In r²SCAN those are a mean of 0.36 eV (6%) off, and the differences between elements 0.51 eV (25%), of which 94% have the right sign. The three thresholds meet the marks that were set beforehand, and those differences miss theirs, of 20%. Neither check has a surface of this sort, so it's unchecked."], "members": [{"member": "O from atom 53, with 4 bonds to Zr", "note": "It probably has to squeeze past another atom.", "r²SCAN": 13.8}, {"member": "O from atom 57, with 2 bonds to Zr", "r²SCAN": 9.99}, {"member": "O from atom 58, with 3 bonds to Zr", "r²SCAN": 12.1}, {"member": "Zr from atom 49, with 5 bonds to O", "note": "ZrO₂ leaves. Its own record lists doubts.", "r²SCAN": 12.2}]}, {"quantity": "the frozen removal energy, in eV", "methods_and_checks": ["In VASP, on few k-points. The energy to take the kicked atoms far away with every atom frozen, theirs and the slab's, as single points on the r²SCAN structure. The slab and the free atoms are each neutral, and each the lowest that a few starting spins led to. The other methods start from r²SCAN's electronic states, and only rVV10 has long-range dispersion. Nothing relaxes, so it's more than a desorption energy. It can't be measured."], "members": [{"member": "O from atom 53, with 4 bonds to Zr", "r²SCAN": 9.45, "r²SCAN+rVV10": 9.57, "PBEsol": 9.67, "RPBE": 8.63, "HSE06": 9.08}, {"member": "O from atom 57, with 2 bonds to Zr", "r²SCAN": 9.36, "r²SCAN+rVV10": 9.42, "PBEsol": 9.79, "RPBE": 8.91, "HSE06": 9.13}, {"member": "O from atom 58, with 3 bonds to Zr", "r²SCAN": 9.58, "r²SCAN+rVV10": 9.68, "PBEsol": 9.87, "RPBE": 8.89, "HSE06": 9.26}, {"member": "Zr from atom 49, with 5 bonds to O", "note": "Its own record lists doubts.", "r²SCAN": 22.19, "r²SCAN+rVV10": 22.49, "PBEsol": 22.93, "RPBE": 20.68, "HSE06": 22.53}], "agreement": {"margin": 0.1, "all methods": {"on_each_member's_sign": {"agree": 4, "disagree": 0}, "on_each_pair's_order": {"agree": 4, "disagree": 1, "too_close_to_tell": 1}}, "r²SCAN+rVV10 against r²SCAN": {"on_each_member's_sign": {"agree": 4, "disagree": 0}, "on_each_pair's_order": {"agree": 5, "disagree": 0, "too_close_to_tell": 1}, "mean_difference": 0.145, "mean_absolute_difference_as_percent_of_the_mean_size": 1.1, "mean_absolute_difference_in_changes_between_members_as_percent_of_their_mean_size": 1.9}, "PBEsol against r²SCAN": {"on_each_member's_sign": {"agree": 4, "disagree": 0}, "on_each_pair's_order": {"agree": 4, "disagree": 0, "too_close_to_tell": 2}, "mean_difference": 0.42, "mean_absolute_difference_as_percent_of_the_mean_size": 3.3, "mean_absolute_difference_in_changes_between_members_as_percent_of_their_mean_size": 4.4}, "RPBE against r²SCAN": {"on_each_member's_sign": {"agree": 4, "disagree": 0}, "on_each_pair's_order": {"agree": 4, "disagree": 0, "too_close_to_tell": 2}, "mean_difference": -0.867, "mean_absolute_difference_as_percent_of_the_mean_size": 6.9, "mean_absolute_difference_in_changes_between_members_as_percent_of_their_mean_size": 8.6}, "HSE06 against r²SCAN": {"on_each_member's_sign": {"agree": 4, "disagree": 0}, "on_each_pair's_order": {"agree": 5, "disagree": 0, "too_close_to_tell": 1}, "mean_difference": -0.145, "mean_absolute_difference_as_percent_of_the_mean_size": 2.5, "mean_absolute_difference_in_changes_between_members_as_percent_of_their_mean_size": 5.7}}}]}